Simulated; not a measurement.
{"formula": "LaCuGa2", "space_group": "Cmmm", "property": "electric field gradients and quadrupole couplings", "method": {"name": "r²SCAN", "program": "dft", "known_error": "In our tests on 74 crystals, 83 quadrupole couplings of various elements lay typically 10% from the measured ones, and within 25% four times in five, though small ones can be far off."}, "notes": ["The gradients are for atoms at rest. Vzz is the tensor's principal value of largest size. A coupling is the size of eQVzz/h, for the isotope's tabulated quadrupole moment Q (Stone, IAEA, INDC(NDS)-0833, 2021). A site's number counts its element's sites in the structure's order."], "caution": "Some of these results are doubtful; see the notes after them.", "structure": {"cell": {"a": 4.274, "b": 17.741, "c": 4.303}, "sites": [["La", "4i", 0, 0.3573, 0], ["Cu", "4j", 0, 0.0749, 0.5], ["Ga", "2a", 0, 0, 0], ["Ga", "2c", 0.5, 0, 0.5], ["Ga", "4j", 0, 0.2129, 0.5]], "relaxed_in": "r²SCAN", "starting_structure": "a calculated one from the Open Quantum Materials Database"}, "values": {"sites": {"La": {"Vzz_1e21_V_per_m2": 2.9, "asymmetry": 0.38, "isotope": "139La", "quadrupole_coupling_size_MHz": 14.4, "highest_NQR_line_MHz": 3.05}, "Cu": {"Vzz_1e21_V_per_m2": -1.19, "asymmetry": 0.08, "Vzz_axis": "along b (along its bonds to Cu and Ga)", "isotope": "63Cu", "quadrupole_coupling_size_MHz": 6.35, "highest_NQR_line_MHz": 3.18}, "Ga1": {"Vzz_1e21_V_per_m2": 7.95, "asymmetry": 0.65, "isotope": "69Ga", "quadrupole_coupling_size_MHz": 32.9, "highest_NQR_line_MHz": 17.6}, "Ga2": {"Vzz_1e21_V_per_m2": 8.02, "asymmetry": 0.56, "isotope": "69Ga", "quadrupole_coupling_size_MHz": 33.2, "highest_NQR_line_MHz": 17.4}, "Ga3": {"Vzz_1e21_V_per_m2": 1.57, "asymmetry": 0.43, "isotope": "69Ga", "quadrupole_coupling_size_MHz": 6.5, "highest_NQR_line_MHz": 3.35}}}, "ground_state": {"method": "r²SCAN", "program": "dft", "energy_above_hull_meV_per_atom": 40, "magnetic_order": "none"}, "notes_on_the_results": {"notes": ["By Löwdin's projections, Cu's d orbitals hold 9.67 electrons, and dxy + dx²−y² − (dxz + dyz)/2 − dz² is −0.01, with z along the axis of Vzz. These counts move charge from anions to cations, so they compare only between sites with like neighbours, and to about 0.03 electron. A positive imbalance makes Vzz more positive, but uneven p orbitals, which aren't counted, often outweigh it.", "At La, Ga1, Ga2 and Ga3, a coarser mesh of k-points may change the gradient by up to a quarter, or by 0.04 × 10²¹ V/m² where it is small."]}, "run_times": {"this_property": ["r²SCAN single point with electric field gradients, 2 runs (8 atoms): 15 s (1,200 k-points) and 26 s (2,560 k-points) on 16 vCPUs (AMD EPYC).", "r²SCAN single point (8 atoms, 540 k-points): 39 s on 4 vCPUs (AMD EPYC).", "Together these used 14 vCPU-minutes."]}}